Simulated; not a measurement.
{"formula": "Ca5Al2Si3O14", "space_group": "C2/c", "property": "dielectric response", "method": {"name": "r²SCAN perturbation theory, at 0 K", "program": "dft", "known_error": "In our tests against measurements, in r²SCAN, electronic permittivities of main-group and closed-shell compounds were typically 4% too high (65 crystals), and static ones under 20 were 4% off (85, mostly measured at room temperature)."}, "notes": ["The indices and the reflectance, at normal incidence, hold well below the gap and above the vibrations, and the polarisability is by Clausius and Mossotti's relation. A single permittivity is a mean over directions, and the single index and the reflectance follow from the mean electronic permittivity. The principal indices are listed lowest first, and the birefringence is their spread.", "Tensors have x along a and y in the plane of a and b, and a Born tensor is that of the atom at its site's listed position, with a row for each direction of the field. An element's sites are numbered in the structure's order.", "The listed frequencies are harmonic, at Γ and transverse, with each degenerate set given once. Stability away from Γ wasn't calculated.", "The remaining notes are on the crystal's structure and ground state.", "The gap in r²SCAN is typically 20 to 30% too narrow, by our tests."], "structure": {"cell": {"a": 9.044, "b": 5.173, "c": 21.584, "beta": 97.98}, "sites": [["Ca", "4e", 0, 0.1865, 0.25], ["Ca", "8f", 0.096, 0.2501, 0.5403], ["Ca", "8f", 0.2057, 0.2555, 0.861], ["Al", "8f", 0.0518, 0.245, 0.4018], ["Si", "4c", 0.25, 0.25, 0], ["Si", "8f", 0.1428, 0.2622, 0.684], ["O", "8f", 0.0371, 0.0357, 0.6477], ["O", "8f", 0.0626, 0.4652, 0.1605], ["O", "8f", 0.1035, 0.2243, 0.0487], ["O", "8f", 0.135, 0.4726, 0.9485], ["O", "8f", 0.1632, 0.2053, 0.7569], ["O", "8f", 0.1721, 0.0145, 0.4536], ["O", "8f", 0.2, 0.2547, 0.3453]], "relaxed_in": "r²SCAN", "starting_structure": "a calculated one from the Materials Cloud three-dimensional crystals database, as copied in the data set Massive Atomic Diversity"}, "values": {"static_permittivity": 15.4, "electronic_permittivity": 3.27, "ionic_permittivity": 12.2, "refractive_index": 1.81, "principal_refractive_indices": [1.802, 1.805, 1.817], "birefringence": 0.015, "reflectance_below_the_gap": 0.083, "electronic_polarisability_Å3_per_formula_unit": 25.7, "static_permittivity_tensor": [[18.4, 0, 0.1], [0, 16.0, 0], [0.1, 0, 11.9]], "electronic_permittivity_tensor": [[3.26, 0, -0.01], [0, 3.25, 0], [-0.01, 0, 3.3]], "born_charges_e": [{"site": "Ca1", "mean": 2.54, "tensor": [[2.46, 0, 0], [0, 2.51, 0], [0, 0, 2.64]]}, {"site": "Ca2", "mean": 2.48, "tensor": [[2.6, 0, -0.02], [0, 2.56, 0], [-0.03, -0.01, 2.3]]}, {"site": "Ca3", "mean": 2.48, "tensor": [[2.35, 0.01, -0.01], [-0.01, 2.33, 0.07], [0, 0.1, 2.75]]}, {"site": "Al", "mean": 3.18, "tensor": [[3.21, 0.03, 0], [-0.04, 3.18, 0.01], [0, 0.05, 3.16]]}, {"site": "Si1", "mean": 3.77, "tensor": [[3.85, -0.02, 0.01], [-0.02, 3.82, 0.02], [0, -0.04, 3.65]]}, {"site": "Si2", "mean": 3.13, "tensor": [[3.07, 0.1, -0.01], [0.1, 3.05, -0.06], [-0.01, -0.09, 3.26]]}, {"site": "O1", "mean": -2.04, "tensor": [[-1.93, -0.36, -0.23], [-0.36, -2.18, -0.37], [-0.24, -0.36, -1.99]]}, {"site": "O2", "mean": -2.01, "tensor": [[-1.85, -0.32, -0.19], [-0.33, -2.34, -0.34], [-0.17, -0.32, -1.85]]}, {"site": "O3", "mean": -2.15, "tensor": [[-2.5, -0.01, 0.32], [-0.02, -1.85, -0.01], [0.34, 0.01, -2.09]]}, {"site": "O4", "mean": -2.14, "tensor": [[-2.03, 0.3, -0.16], [0.29, -2.3, 0.28], [-0.14, 0.3, -2.1]]}, {"site": "O5", "mean": -1.93, "tensor": [[-1.56, -0.14, 0], [-0.13, -1.6, 0.13], [0, 0.12, -2.64]]}, {"site": "O6", "mean": -2.13, "tensor": [[-2.0, 0.25, -0.15], [0.28, -2.33, 0.29], [-0.17, 0.28, -2.06]]}, {"site": "O7", "mean": -2.02, "tensor": [[-2.49, 0.01, 0.43], [0.01, -1.69, -0.06], [0.42, -0.06, -1.89]]}], "infrared_active_frequencies_cm-1": [64, 65, 92, 121, 128, 137, 138, 142, 173, 173, 178, 186, 187, 207, 207, 213, 213, 220, 224, 228, 237, 243, 246, 248, 263, 277, 285, 295, 334, 334, 343, 370, 377, 377, 390, 391, 416, 417, 420, 422, 426, 428, 437, 440, 476, 505, 514, 518, 519, 525, 527, 536, 537, 552, 553, 597, 634, 649, 651, 660, 666, 666, 763, 833, 888, 889, 896, 896, 942, 946, 1056, 1092], "permittivity_that_each_adds": [0.0, 0.0, 0.27, 0.27, 0.03, 0.01, 2.29, 0.11, 1.11, 0.03, 0.41, 0.05, 0.01, 0.33, 0.37, 0.25, 0.33, 0.49, 0.07, 0.03, 0.01, 0.11, 0.43, 0.98, 0.09, 0.0, 0.01, 0.7, 0.0, 0.0, 0.03, 0.0, 0.01, 0.02, 0.1, 0.02, 0.66, 0.49, 0.06, 0.03, 0.2, 0.08, 0.15, 0.13, 0.62, 0.0, 0.02, 0.04, 0.0, 0.02, 0.01, 0.0, 0.0, 0.01, 0.05, 0.0, 0.05, 0.01, 0.01, 0.0, 0.02, 0.03, 0.13, 0.0, 0.1, 0.04, 0.09, 0.02, 0.0, 0.01, 0.0, 0.06], "other_optical_frequencies_cm-1": [62, 79, 97, 102, 118, 125, 128, 147, 147, 156, 164, 174, 177, 192, 194, 212, 215, 215, 218, 220, 222, 235, 236, 242, 246, 252, 253, 262, 265, 273, 283, 289, 341, 382, 385, 391, 396, 435, 437, 443, 447, 457, 462, 476, 484, 488, 496, 528, 531, 535, 537, 543, 555, 558, 561, 564, 565, 610, 615, 837, 838, 888, 889, 895, 896, 944, 946, 1056, 1139], "highest_polar_longitudinal_frequency_cm-1": 1139}, "ground_state": {"method": "r²SCAN", "program": "dft", "energy_above_hull_meV_per_atom": 57, "magnetic_order": "none"}, "notes_on_the_results": {"notes": ["Of the 12.2 that the ions add to the mean permittivity, 2.29 comes from the vibration at 138 cm⁻¹ (kinetic energy 53% O, 36% Ca and 11% Si), 1.11 from that at 173 cm⁻¹ (76% O and 20% Ca) and 0.98 from that at 248 cm⁻¹ (48% Ca and 41% O). The lowest vibration that adds 0.1 or more is at 92 cm⁻¹ (53% Ca and 41% O), and adds 0.27. The polar vibrations' mean frequency, weighted by what each adds and taken over inverse squares, is 194 cm⁻¹.", "The lowest optical vibration's kinetic energy is 47% O, 38% Ca and 12% Si, and the highest one's 59% O and 40% Si.", "The structure's symmetry forbids piezoelectricity."]}, "run_times": {"this_property": ["r²SCAN DFPT Γ-point phonons, permittivity and Born charges with their ground state (48 atoms, 25 k-points, further k-points of its own for the field's response): 2.1 min on 16 vCPUs (AMD EPYC)."]}}